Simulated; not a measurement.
{"formula": "TaCrIr2", "space_group": "P4/mmm", "property": "magnetic ordering temperature, exchange couplings and magnons", "method": {"name": "r²SCAN linear response, with a classical Monte Carlo", "program": "The DFT code and UppASD 6.0.2"}, "notes": ["The spins are turned slightly, with all the electrons free to relax, and the energy is mapped on E = −Σ J e·e over pairs of unit vectors, so a positive J favours parallel spins.", "The Curie–Weiss temperature is much rougher than an ordering temperature, and can have the wrong sign where couplings compete.", "A coupling's neighbours are the number of such pairs that an atom of its first site has, on average.", "The values leave out spin–orbit coupling.", "The remaining notes are on the crystal's structure and ground state.", "r²SCAN puts the magnetic metals Cr, Fe and Co too low in energy beside many of their compounds, so one that has been made can seem unstable, most of all where that element is among its competing phases.", "r²SCAN can give a metal moments that are too large, or that the real one lacks, and can choose the wrong order."], "caution": "Some of these results are doubtful; see the notes after them.", "values": {"neel_temperature_K": 402, "mean_field_temperature_K": 619, "curie_weiss_temperature_K": -203, "model_keeps_the_order": true, "magnon_bandwidth_meV": 229, "fastest_magnon_speed_km_per_s": 59, "slowest_magnon_speed_km_per_s": 31, "mean_spins_with_what_they_induce_μB": {"Cr": 2.96}, "chief_couplings": [{"pair": "Cr–Cr", "distance_Å": 3.71, "neighbours": 2, "spins": "parallel", "J_meV": 34.8}, {"pair": "Cr–Cr", "distance_Å": 4.0, "neighbours": 2, "spins": "opposed", "J_meV": -20.6}, {"pair": "Cr–Cr", "distance_Å": 4.0, "neighbours": 2, "spins": "parallel", "J_meV": -10.3}, {"pair": "Cr–Cr", "distance_Å": 5.46, "neighbours": 8, "spins": "half opposed", "J_meV": 9.0}, {"pair": "Cr–Cr", "distance_Å": 5.66, "neighbours": 4, "spins": "opposed", "J_meV": -25.4}, {"pair": "Cr–Cr", "distance_Å": 6.77, "neighbours": 8, "spins": "opposed", "J_meV": -1.6}, {"pair": "Cr–Cr", "distance_Å": 7.42, "neighbours": 2, "spins": "parallel", "J_meV": -6.8}, {"pair": "Cr–Cr", "distance_Å": 8.43, "neighbours": 4, "spins": "parallel", "J_meV": 2.7}, {"pair": "Cr–Cr", "distance_Å": 8.43, "neighbours": 4, "spins": "opposed", "J_meV": 0.6}]}, "structure": {"cell": {"a": 4, "c": 3.71}, "sites": [["Ta", "1a", 0, 0, 0], ["Cr", "1c", 0.5, 0.5, 0], ["Ir", "2e", 0, 0.5, 0.5]], "relaxed_in": "r²SCAN", "starting_structure": "a calculated one from the Alexandria database"}, "ground_state": {"method": "r²SCAN", "program": "dft", "energy_above_hull_meV_per_atom": 6, "magnetic_order": "antiferromagnetic"}, "notes_on_the_results": {"notes": ["In this calculation it is a metal.", "All of one atom's couplings add up to: Cr +206 meV. In such a sum each counts as positive where it favours this order. The model fades them out between 12 and 24 Å, and each sum is of the faded ones, though the chief couplings are given whole. Pairs that the crystal's symmetry relates have different couplings in this order, which no Heisenberg model on a rigid lattice would give. The couplings are therefore averaged for all but the magnons, and then add up to: Cr +160 meV. In the model, parallel spins lie 106 meV per spin above this order, with the structure held.", "In the model this order is stable against every small turn, so no spiral, canting or other order lies lower.", "Couplings that oppose this order cancel 41% of those that favour it. The Monte Carlo's figure is sensitive to errors in that share.", "The magnons are from linear spin-wave theory without anisotropy. The higher magnons would be broadened by the electrons' spin flips.", "The response is on a k-mesh of 1,000 points, with a smearing of 0.1 eV.", "A metal's distant couplings converge slowly. In our test on 142 metals of up to 16 atoms, by the force theorem, a k-mesh 1.5 times as fine, with the couplings faded out by 36 Å, changed the mean-field temperature by a median 1%. It changed those stiffnesses and magnon speeds that we would give as values by a median 3%, and one in ten by over 14%, and it reversed the order's stability against small turns in 9 of the metals.", "The remaining notes are on the crystal's structure and ground state.", "In its magnetic order, a distortion strains the crystal by up to 0.4%, which is averaged out in the structure that is given."]}, "run_times": {"this_property": ["r²SCAN single point (8 atoms, 144 k-points, spin-polarised, light settings): 8 s on 4 vCPUs (AMD EPYC).", "r²SCAN single point with exchange couplings (8 atoms, 1,000 k-points, spin-polarised): 20 min on 8 vCPUs (Intel Xeon).", "UppASD, classical Heisenberg Monte Carlo temperature scan with the model's ground state and spin waves (2 spins and 978 couplings per cell, supercells of some thousands of spins): 7.5 min on 2 vCPUs (Intel Xeon).", "Together these used 2.9 vCPU-hours."]}}